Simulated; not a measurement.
{"formula": "Ti7VN8", "space_group": "Fm-3m", "property": "shifts of the vibrations at Γ with pressure", "method": {"name": "harmonic modes at Γ, from force constants by displacements in r²SCAN, in cells with 2% less and more volume, with the shape and atoms relaxed, in the same magnetic order", "program": "The DFT code, with our own scripts for the modes and their slopes", "known_error": "In our only test on a metal, Sb, the slope was nearly twice the measured one, while in 14 insulators without moments, half of 62 measured slopes, all under 10 cm⁻¹ per GPa, were met within 0.4."}, "notes": ["A Grüneisen parameter is −d ln ν/d ln V, and a slope is that times the frequency over the bulk modulus, both at zero pressure and 0 K.", "In our tests, two codes' Grüneisen parameters differed by up to 0.15 for lines above 170 cm⁻¹, and mostly by up to 0.4 for those from 90 to 150, and none under 90 was compared.", "The k-points can move a metal's low modes far: in our tests a denser mesh raised one by half in one metal, and made a large imaginary one real in another.", "The remaining notes are on the crystal's structure and ground state.", "r²SCAN can give a metal moments that are too large, or that the real one lacks, and can choose the wrong order."], "caution": "Some of these results are doubtful; see the notes after them.", "values": {"highest_mode_slope_cm-1_per_GPa": 3.1, "highest_mode_gruneisen_parameter": 1.47, "least_gruneisen_parameter_of_modes_from_50_cm-1": 1.07, "modes": [{"frequency_cm-1": 172, "symmetry": "T2u", "allowed_in": "neither Raman nor infrared", "gruneisen_parameter": 3.4, "slope_cm-1_per_GPa": 2.0, "kinetic_energy_and_motion": "Ti 100%"}, {"frequency_cm-1": 186, "symmetry": "Eu", "allowed_in": "neither Raman nor infrared", "gruneisen_parameter": 3.58, "slope_cm-1_per_GPa": 2.3, "kinetic_energy_and_motion": "Ti 100%"}, {"frequency_cm-1": 186, "symmetry": "T1u", "allowed_in": "infrared", "gruneisen_parameter": 2.6, "slope_cm-1_per_GPa": 1.7, "kinetic_energy_and_motion": "Ti 54%, V 46%"}, {"frequency_cm-1": 228, "symmetry": "T1u", "allowed_in": "infrared", "gruneisen_parameter": 1.07, "slope_cm-1_per_GPa": 0.8, "kinetic_energy_and_motion": "Ti 58%, V 37%"}, {"frequency_cm-1": 254, "symmetry": "A2u", "allowed_in": "neither Raman nor infrared", "gruneisen_parameter": 2.54, "slope_cm-1_per_GPa": 2.2, "kinetic_energy_and_motion": "Ti 100%"}, {"frequency_cm-1": 256, "symmetry": "T2u", "allowed_in": "neither Raman nor infrared", "gruneisen_parameter": 1.23, "slope_cm-1_per_GPa": 1.1, "kinetic_energy_and_motion": "Ti 94%"}, {"frequency_cm-1": 285, "symmetry": "T1u", "allowed_in": "infrared", "gruneisen_parameter": 1.34, "slope_cm-1_per_GPa": 1.3, "kinetic_energy_and_motion": "Ti 96%"}, {"frequency_cm-1": 313, "symmetry": "T1u", "allowed_in": "infrared", "gruneisen_parameter": 1.69, "slope_cm-1_per_GPa": 1.8, "kinetic_energy_and_motion": "Ti 99%"}, {"frequency_cm-1": 516, "symmetry": "T1u", "allowed_in": "infrared", "gruneisen_parameter": 2.11, "slope_cm-1_per_GPa": 3.8, "kinetic_energy_and_motion": "N 78%, Ti 20%; stretches Ti–N"}, {"frequency_cm-1": 531, "symmetry": "T2u", "allowed_in": "neither Raman nor infrared", "gruneisen_parameter": 2.0, "slope_cm-1_per_GPa": 3.7, "kinetic_energy_and_motion": "N 94%; stretches Ti–N"}, {"frequency_cm-1": 537, "symmetry": "T1g", "allowed_in": "neither Raman nor infrared", "gruneisen_parameter": 1.81, "slope_cm-1_per_GPa": 3.4, "kinetic_energy_and_motion": "N 100%; stretches Ti–N"}, {"frequency_cm-1": 540, "symmetry": "T2g", "allowed_in": "Raman", "gruneisen_parameter": 1.74, "slope_cm-1_per_GPa": 3.2, "kinetic_energy_and_motion": "N 100%; stretches Ti–N"}, {"frequency_cm-1": 544, "symmetry": "T1u", "allowed_in": "infrared", "gruneisen_parameter": 1.75, "slope_cm-1_per_GPa": 3.3, "kinetic_energy_and_motion": "N 92%; stretches Ti–N"}, {"frequency_cm-1": 547, "symmetry": "Eg", "allowed_in": "Raman", "gruneisen_parameter": 1.44, "slope_cm-1_per_GPa": 2.7, "kinetic_energy_and_motion": "N 100%; stretches V–N and Ti–N"}, {"frequency_cm-1": 571, "symmetry": "T1u", "allowed_in": "infrared", "gruneisen_parameter": 1.51, "slope_cm-1_per_GPa": 3.0, "kinetic_energy_and_motion": "N 98%; stretches Ti–N"}, {"frequency_cm-1": 606, "symmetry": "A1g", "allowed_in": "Raman", "gruneisen_parameter": 1.19, "slope_cm-1_per_GPa": 2.5, "kinetic_energy_and_motion": "N 100%; stretches V–N and Ti–N"}, {"frequency_cm-1": 607, "symmetry": "T2g", "allowed_in": "Raman", "gruneisen_parameter": 1.47, "slope_cm-1_per_GPa": 3.1, "kinetic_energy_and_motion": "N 100%; stretches Ti–N"}], "bulk_modulus_GPa": 288}, "structure": {"cell": {"a": 8.452}, "sites": [["Ti", "4a", 0, 0, 0], ["Ti", "24d", 0, 0.25, 0.25], ["V", "4b", 0.5, 0.5, 0.5], ["N", "8c", 0.25, 0.25, 0.25], ["N", "24e", 0.249, 0, 0]], "relaxed_in": "r²SCAN", "starting_structure": "an ordered model of a disordered alloy, made by putting other elements into a structure from the Materials Project or the Crystallography Open Database and relaxing it with the learned potential PET-OMat"}, "ground_state": {"method": "r²SCAN", "program": "dft", "energy_above_hull_meV_per_atom": 5, "magnetic_order": "ferrimagnetic"}, "notes_on_the_results": {"notes": ["If it's really a metal, free electrons largely hide the infrared lines.", "A separate calculation of its harmonic spectrum, by frozen waves, found no imaginary mode at its own wavevectors."]}, "run_times": {"this_property": ["r²SCAN relaxation in a fixed cell, 3 runs (16 atoms, 9×9×9 k-mesh, spin-polarised, 3 steps): 11 to 14 s each on 16 vCPUs (AMD EPYC), summing to 37 s.", "r²SCAN finite-difference Γ-point phonons with their ground state, 3 runs (16 atoms, 9×9×9 k-mesh, spin-polarised): 4.2 to 4.8 min each on 16 vCPUs (AMD EPYC), summing to 13 min.", "Together these used 3.7 vCPU-hours."]}}